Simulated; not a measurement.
{"subject": "A step of wet etching: the Y–O bond of Y(OH)₂(H₂O)–OSi(OH)₃, attacked in water by HF with H₃O⁺, with 3 further water molecules", "context": "The cluster is a free molecule that stands for one site of a silicate of Y, with no lattice to hold it. A metal starts with at most four neighbours here, fewer than it has in many solids, and so may react far more easily than its film. Its levels include its uptake of water, which is taken to be fast, so they aren't like for like with a nonmetal's. It can take up only the case's own few waters, which it shares with any second metal, so it may still have too few. The etchant is met in acidified HF. Clusters and etchants are crossed systematically, so this needn't be a workable etch, and one step's rate isn't a film's etch rate.", "cluster_smiles": "O[Si](O)(O)[O:2][Y:1]([OH])([OH])<-[OH2]", "etchant_smiles": "[FH:3].[OH3+]", "numbered_atoms": "1 is the centre, 2 leaves it, and 3 or an atom like it attacks. Protons on N, O, S and halogens are free to move, so the names are of the starting forms.", "total_charge": 1, "method": {"search": "A learned potential (OrbMol-v2), with a correction for the solvent that we fitted to DFT, searched at random for the complexes, intermediates and saddles, with protons passing directly or by way of the other molecules. It kept only paths on which the named etchant breaks the named bond, though a water may bind the centre too, and which leave the cluster's other bonds whole. So an attack by another of the molecules, on another bond or on a capping group may be faster. It also left out structures with a further bridge to a metal, which can be much lower. Most of that search ran on a quicker network that we taught to copy the potential, which then refined the lowest. A second search tried more of the waters on each metal, and other ways of sharing them and their protons, at the minima and saddles of the likelier paths, and a third did so again at those that then seemed to decide the barrier. DFT converged those that seemed clearly lower, and ωB97M-V chose among them. B3LYP-D4 binds each of a metal's ligands about 10 kJ/mol more weakly than ωB97M-V. That, and its liking for H₃O⁺, were then allowed for in choosing those forms, the paths and the side wells. All structures are closed shells, so no path by way of radicals, or of the solid's own electrons and holes, was searched.", "structures_and_vibrations": "B3LYP-D4 in PySCF, in a C-PCM continuum of water with SMD's radii (but at least 2 Å for metals), then converged the lowest candidates, followed each saddle downhill to both its ends by relaxations in short steps, and gave the vibrations, by differences of its forces. Its basis is def2-SVP on H to F, and def2-TZVP on heavier atoms without the main groups' f functions, with diffuse functions on N, chalcogens and halogens. Every structure, vibration and energy here is from DFT or beyond. ", "energies": "Final energies are single points by PySCF, in the def2-TZVPD basis with density fitting, in SMD's continuum of water at 25 °C, with SMD18's radii for Br and I and at least 2 Å for each metal. Elements past Kr have def2's scalar-relativistic core potentials, and there is no other relativity, no spin–orbit coupling and no counterpoise correction. The second continuum is C-PCM, with 1.2 times the van der Waals radii (1.32 Å for H, and at least 2.4 Å for metals) and no surface tensions. The values in a vacuum are on the same structures. There most ions with two or more negative charges don't bind their last electrons, which only the basis holds in. CCSD(T) is a composite estimate of its basis limit in a vacuum, with ωB97M-V's solvation energy added: Hartree–Fock in quadruple zeta, MP2's correlation extrapolated from triple and quadruple zeta (both by PySCF), and Psi4's DLPNO-CCSD(T) less its local MP2 in triple zeta, with its normal cut-offs, but for a tight one on pairs and looser ones on triples. The bases are jun-cc-pV(n+d)Z for H, B to F and Al to Cl, cc-pwCVnZ for the d block, and aug-cc-pwCVnZ less its highest diffuse shell for the heavier p block, with core potentials from Cu on. The d block's outer cores and the heavier p block's d shells are correlated, and other cores are frozen. On 14 small reactions of ours, the local approximation was 0.014 eV (0.6% of their mean size) from canonical CCSD(T) on average, and at most 0.04 eV (3%), and bound every complex a little too weakly.", "charges_and_bond_orders": "Charges, Wiberg's bond orders (both in intrinsic atomic orbitals) and frontier levels are ωB97M-V's in SMD. Atoms are numbered by their lines in that point's own structure, and angles are in degrees.", "free_energies": "A free energy adds to each method's energy the zero-point and thermal terms of a rigid rotor and harmonic oscillator, with Grimme's free-rotor entropy for soft modes, at 1 mol/L. Each state is the lowest arrangement that was found for it, with no symmetry number or entropy of conformers, so values are for one bond. Changes of conformer and of hydrogen bonds, the moves of protons away from an intermediate's centre or within the reactants' and products' complexes, and a metal's uptake of water are all taken to be fast.", "barriers_and_rates": "The barrier is the largest rise in free energy along the path, from the separate reactants, their complex, or any intermediate that is reached before that rise's top. B3LYP-D4, with estimated thermal terms, judges which minima off the path are so reached. But where such a minimum seemed deep enough to raise the barrier, and its way in lay within about 30 kJ/mol of that top, ωB97M-V at 25 °C settles it for all methods. Every method's barrier is along the path that is lowest by ωB97M-V, which needn't be its own lowest. Rates are Eyring's, with no tunnelling or recrossing. The continuum is that of pure water at 25 °C at every temperature, which is a rough stand-in for a hot or concentrated bath, and its own entropy is counted in the energy. Bringing molecules together costs a gas's entropy here, so a barrier from the separate reactants probably grows too fast with temperature, by roughly 15 kJ/mol in 100 K, and these rates give no reliable activation energy."}, "known_errors": "These calculations missed their check against measurements, in every method. On 31 measured rates of molecules in water, ωB97M-V's barriers are 13 kJ/mol (17%) off on average, which is over a hundredfold in rate. It orders 49 of 53 clearly different pairs of molecules' rates rightly, but its differences are about as far off as the measured ones are large. Against 19 etch rates of Si, Ge and their compounds, each taken as one site's barrier, it's 27 kJ/mol (30%) off, and orders only 16 of 21 clear pairs rightly, so it doesn't predict selectivities. Its 22 activation energies are 30 kJ/mol (51%) too low on average. No molecule tested an oxidation, fluoride's attack on Si, or any bond of Si or Ge but Si–O, and nothing tested HfO₂, ZrO₂, a low-k film or any III–V compound but AlN. For metals, ωB97M-V's barriers are 15 kJ/mol (29%) too low on average for eight exchanges on dissolved Al and Ga. Against nine etch rates of metals' oxides they are 44 (54%) too low, and order only 8 of 14 clear pairs rightly. In our own tests, three new searches in place of the one, with an earlier and less thorough way of following them up, moved 102 barriers by 4 kJ/mol (6%) on average, 13 of them by over 10, and by at most 26. Converging and vibrating the structures again in a triple-zeta basis on every atom moved 21 smaller cases' barriers by 1.2 kJ/mol (1.4%) on average, and by at most 4. The forces leave out the grid's response. Adding it, on a finer grid, moved 34 structures' free energies by 0.3 kJ/mol on average (0.4% of a typical barrier), and by at most 3.", "separate_reactants": {"about": "The zero of every level is the cluster alone at 1 mol/L, and the etchant together with its waters at 1 mol/L, each in the continuum. That leaves out the coming together of HF and H₃O⁺ from a dilute bath, whose free energy is +21 kJ/mol by ωB97M-V at 1 mol/L, from three waters round each. Its metal has taken up no more water there, so the other levels include any that it then binds.", "cluster": {"centre": "Y6", "centre's_charge": 1.64, "centre's_neighbours": [{"atoms": "Y6–O5", "group": "O(Si), which leaves", "length_ang": 2.156, "bond_order": 0.63, "charge": -1.03, "hydrogen_bonds_accepted": 0}, {"atoms": "Y6–O7", "group": "OH", "length_ang": 2.164, "bond_order": 0.64, "charge": -0.92, "hydrogen_bonds_accepted": 1, "angle_from_the_leaving_atom": 92}, {"atoms": "Y6–O8", "group": "OH", "length_ang": 2.121, "bond_order": 0.77, "charge": -0.94, "hydrogen_bonds_accepted": 0, "angle_from_the_leaving_atom": 112}, {"atoms": "Y6–O9", "group": "OH₂", "length_ang": 2.366, "bond_order": 0.33, "charge": -0.7, "hydrogen_bonds_accepted": 0, "angle_from_the_leaving_atom": 115}], "highest_filled_eV": -10.566, "lowest_empty_eV": 0.45}, "etchant_with_its_waters": {"molecules": "HF + H₃O⁺ + 3 H₂O", "highest_filled_eV": -12.274, "imaginary_modes_counted_as_real_per_cm": ["30i"]}}, "mechanism": "binding first: the metal takes a new group, beside its waters or in place of one, and the bond breaks afterwards", "lowest_path_found": [{"point": "the reactants' complex", "molecules": "SiYH₁₇O₁₁²⁺ + F⁻", "free_energy_at_25_C_kJ_per_mol": {"ωB97M-V": -173.3, "PBE0-D3(BJ)": -138.1, "r²SCAN-D4": -155.7, "LC-ωPBE-D3(BJ)": -158.2, "ωB97M-V in C-PCM": -215.8}, "energy_without_thermal_terms_by_ωB97M-V_kJ_per_mol": -253.5, "centre": "Y6", "centre's_charge": 1.42, "centre's_neighbours": [{"atoms": "Y6–O5", "group": "O(Si), which leaves", "length_ang": 2.19, "bond_order": 0.58, "charge": -1.01, "hydrogen_bonds_accepted": 0}, {"atoms": "Y6–O7", "group": "OH₂", "length_ang": 2.407, "bond_order": 0.32, "charge": -0.72, "hydrogen_bonds_accepted": 0, "angle_from_the_leaving_atom": 89}, {"atoms": "Y6–O8", "group": "OH₂", "length_ang": 2.451, "bond_order": 0.29, "charge": -0.69, "hydrogen_bonds_accepted": 0, "angle_from_the_leaving_atom": 142}, {"atoms": "Y6–O9", "group": "OH₂", "length_ang": 2.46, "bond_order": 0.28, "charge": -0.71, "hydrogen_bonds_accepted": 0, "angle_from_the_leaving_atom": 76}, {"atoms": "Y6–O11", "group": "OH₂", "length_ang": 2.412, "bond_order": 0.31, "charge": -0.73, "hydrogen_bonds_accepted": 0, "angle_from_the_leaving_atom": 85}, {"atoms": "Y6–O12", "group": "OH₂", "length_ang": 2.46, "bond_order": 0.28, "charge": -0.7, "hydrogen_bonds_accepted": 0, "angle_from_the_leaving_atom": 73}, {"atoms": "Y6–O13", "group": "OH₂", "length_ang": 2.415, "bond_order": 0.31, "charge": -0.69, "hydrogen_bonds_accepted": 0, "angle_from_the_leaving_atom": 101}, {"atoms": "Y6–O14", "group": "OH₂", "length_ang": 2.453, "bond_order": 0.28, "charge": -0.7, "hydrogen_bonds_accepted": 0, "angle_from_the_leaving_atom": 149}], "imaginary_modes_counted_as_real_per_cm": ["7i"]}, {"point": "saddle 1", "what": "Between the two ends of its descents, Y6–F10 forms.", "unstable_mode_per_cm": "85i", "that_mode_mostly_changes": ["Y6–F10"], "free_energy_at_25_C_kJ_per_mol": {"ωB97M-V": -148.4, "PBE0-D3(BJ)": -118.2, "r²SCAN-D4": -133.4, "LC-ωPBE-D3(BJ)": -134.4, "ωB97M-V in C-PCM": -185.2}, "energy_without_thermal_terms_by_ωB97M-V_kJ_per_mol": -235.9, "centre": "Y6", "centre's_charge": 1.47, "centre's_neighbours": [{"atoms": "Y6–O5", "group": "O(Si), which leaves", "length_ang": 2.167, "bond_order": 0.62, "charge": -1.0, "hydrogen_bonds_accepted": 0}, {"atoms": "Y6–O7", "group": "OH₂", "length_ang": 2.413, "bond_order": 0.3, "charge": -0.72, "hydrogen_bonds_accepted": 0, "angle_from_the_leaving_atom": 86}, {"atoms": "Y6–O8", "group": "OH₂", "length_ang": 2.387, "bond_order": 0.33, "charge": -0.71, "hydrogen_bonds_accepted": 0, "angle_from_the_leaving_atom": 88}, {"atoms": "Y6–O9", "group": "OH₂", "length_ang": 2.432, "bond_order": 0.29, "charge": -0.69, "hydrogen_bonds_accepted": 0, "angle_from_the_leaving_atom": 154}, {"atoms": "Y6–F10", "group": "F", "length_ang": 2.919, "bond_order": 0.12, "charge": -0.68, "hydrogen_bonds_accepted": 3, "angle_from_the_leaving_atom": 76}, {"atoms": "Y6–O11", "group": "OH₂", "length_ang": 2.415, "bond_order": 0.32, "charge": -0.7, "hydrogen_bonds_accepted": 0, "angle_from_the_leaving_atom": 80}, {"atoms": "Y6–O13", "group": "OH₂", "length_ang": 2.411, "bond_order": 0.31, "charge": -0.69, "hydrogen_bonds_accepted": 0, "angle_from_the_leaving_atom": 92}, {"atoms": "Y6–O14", "group": "OH₂", "length_ang": 2.423, "bond_order": 0.29, "charge": -0.73, "hydrogen_bonds_accepted": 0, "angle_from_the_leaving_atom": 131}]}, {"point": "intermediate 1", "what": "an intermediate with the bond whole, and a new group other than water on the metal", "molecules": "SiYH₁₃O₉F⁺ + 2 H₂O", "free_energy_at_25_C_kJ_per_mol": {"ωB97M-V": -184.6, "PBE0-D3(BJ)": -156.1, "r²SCAN-D4": -168.4, "LC-ωPBE-D3(BJ)": -169.7, "ωB97M-V in C-PCM": -229.8}, "energy_without_thermal_terms_by_ωB97M-V_kJ_per_mol": -265.6, "centre": "Y6", "centre's_charge": 1.46, "centre's_neighbours": [{"atoms": "Y6–O5", "group": "O(Si), which leaves", "length_ang": 2.169, "bond_order": 0.61, "charge": -1.0, "hydrogen_bonds_accepted": 0}, {"atoms": "Y6–O7", "group": "OH₂", "length_ang": 2.441, "bond_order": 0.29, "charge": -0.73, "hydrogen_bonds_accepted": 0, "angle_from_the_leaving_atom": 87}, {"atoms": "Y6–O8", "group": "OH₂", "length_ang": 2.419, "bond_order": 0.31, "charge": -0.72, "hydrogen_bonds_accepted": 0, "angle_from_the_leaving_atom": 88}, {"atoms": "Y6–O9", "group": "OH₂", "length_ang": 2.431, "bond_order": 0.3, "charge": -0.7, "hydrogen_bonds_accepted": 0, "angle_from_the_leaving_atom": 87}, {"atoms": "Y6–F10", "group": "F", "length_ang": 2.162, "bond_order": 0.51, "charge": -0.62, "hydrogen_bonds_accepted": 1, "angle_from_the_leaving_atom": 98}, {"atoms": "Y6–O11", "group": "OH₂", "length_ang": 2.419, "bond_order": 0.31, "charge": -0.69, "hydrogen_bonds_accepted": 0, "angle_from_the_leaving_atom": 110}, {"atoms": "Y6–O13", "group": "OH₂", "length_ang": 2.438, "bond_order": 0.28, "charge": -0.7, "hydrogen_bonds_accepted": 0, "angle_from_the_leaving_atom": 165}]}, {"point": "saddle 2", "what": "Between the two ends of its descents, Y6–O5 breaks.", "unstable_mode_per_cm": "88i", "that_mode_mostly_changes": ["O5–Y6"], "free_energy_at_25_C_kJ_per_mol": {"ωB97M-V": -138.4, "PBE0-D3(BJ)": -112.8, "r²SCAN-D4": -126.1, "LC-ωPBE-D3(BJ)": -127.5, "ωB97M-V in C-PCM": -188.3}, "energy_without_thermal_terms_by_ωB97M-V_kJ_per_mol": -222.9, "centre": "Y6", "centre's_charge": 1.48, "centre's_neighbours": [{"atoms": "Y6–O5", "group": "O(Si), which leaves", "length_ang": 3.068, "bond_order": 0.11, "charge": -1.05, "hydrogen_bonds_accepted": 2}, {"atoms": "Y6–O7", "group": "OH₂", "length_ang": 2.392, "bond_order": 0.31, "charge": -0.72, "hydrogen_bonds_accepted": 0, "angle_from_the_leaving_atom": 68}, {"atoms": "Y6–O8", "group": "OH₂", "length_ang": 2.41, "bond_order": 0.31, "charge": -0.74, "hydrogen_bonds_accepted": 0, "angle_from_the_leaving_atom": 53}, {"atoms": "Y6–O9", "group": "OH₂", "length_ang": 2.458, "bond_order": 0.28, "charge": -0.69, "hydrogen_bonds_accepted": 0, "angle_from_the_leaving_atom": 130}, {"atoms": "Y6–F10", "group": "F", "length_ang": 2.095, "bond_order": 0.63, "charge": -0.63, "hydrogen_bonds_accepted": 0, "angle_from_the_leaving_atom": 137}, {"atoms": "Y6–O11", "group": "OH₂", "length_ang": 2.386, "bond_order": 0.33, "charge": -0.72, "hydrogen_bonds_accepted": 0, "angle_from_the_leaving_atom": 75}, {"atoms": "Y6–O12", "group": "OH₂", "length_ang": 2.441, "bond_order": 0.29, "charge": -0.69, "hydrogen_bonds_accepted": 0, "angle_from_the_leaving_atom": 130}, {"atoms": "Y6–O13", "group": "OH₂", "length_ang": 2.397, "bond_order": 0.32, "charge": -0.71, "hydrogen_bonds_accepted": 0, "angle_from_the_leaving_atom": 73}]}, {"point": "the products' complex", "molecules": "YH₁₄O₇F²⁺ + SiH₃O₄⁻", "free_energy_at_25_C_kJ_per_mol": {"ωB97M-V": -159.9, "PBE0-D3(BJ)": -127.1, "r²SCAN-D4": -145.0, "LC-ωPBE-D3(BJ)": -145.1, "ωB97M-V in C-PCM": -203.3}, "energy_without_thermal_terms_by_ωB97M-V_kJ_per_mol": -242.6, "centre": "Y6", "centre's_charge": 1.45, "centre's_neighbours": [{"atoms": "Y6–O5", "group": "O(Si), which leaves", "length_ang": 3.822, "bond_order": 0, "charge": -1.09, "hydrogen_bonds_accepted": 2}, {"atoms": "Y6–O7", "group": "OH₂", "length_ang": 2.465, "bond_order": 0.27, "charge": -0.72, "hydrogen_bonds_accepted": 0}, {"atoms": "Y6–O8", "group": "OH₂", "length_ang": 2.413, "bond_order": 0.32, "charge": -0.73, "hydrogen_bonds_accepted": 0}, {"atoms": "Y6–O9", "group": "OH₂", "length_ang": 2.452, "bond_order": 0.28, "charge": -0.7, "hydrogen_bonds_accepted": 0}, {"atoms": "Y6–F10", "group": "F", "length_ang": 2.116, "bond_order": 0.6, "charge": -0.64, "hydrogen_bonds_accepted": 0}, {"atoms": "Y6–O11", "group": "OH₂", "length_ang": 2.455, "bond_order": 0.28, "charge": -0.74, "hydrogen_bonds_accepted": 0}, {"atoms": "Y6–O12", "group": "OH₂", "length_ang": 2.453, "bond_order": 0.28, "charge": -0.7, "hydrogen_bonds_accepted": 0}, {"atoms": "Y6–O13", "group": "OH₂", "length_ang": 2.431, "bond_order": 0.3, "charge": -0.71, "hydrogen_bonds_accepted": 0}, {"atoms": "Y6–O14", "group": "OH₂", "length_ang": 2.427, "bond_order": 0.3, "charge": -0.69, "hydrogen_bonds_accepted": 0}]}], "barrier": {"at_25_C_kJ_per_mol": {"ωB97M-V": 46.2, "PBE0-D3(BJ)": 43.3, "r²SCAN-D4": 42.3, "LC-ωPBE-D3(BJ)": 42.2, "ωB97M-V in C-PCM": 41.4}, "range_over_the_methods_kJ_per_mol": 4.8, "that_range_as_percent_of_ωB97M-V's_barrier": 10, "by_ωB97M-V_it_runs": "from intermediate 1 to saddle 2", "its_parts_by_ωB97M-V_kJ_per_mol": {"energy_in_a_vacuum": 36.5, "the_continuum": 6.2, "zero_point_energy": -1.4, "thermal_enthalpy": -4.3, "minus_T_times_entropy": 9.2}, "the_same_rise_by_the_structures'_B3LYP-D4_kJ_per_mol": 43.1}, "rates": [{"celsius": 25, "barrier_by_ωB97M-V_kJ_per_mol": 46.2, "log10_of_the_rate_per_second_with_1_mol_per_L_of_etchant_with_its_parts_together": {"ωB97M-V": 4.7, "PBE0-D3(BJ)": 5.2, "r²SCAN-D4": 5.4, "LC-ωPBE-D3(BJ)": 5.4, "ωB97M-V in C-PCM": 5.5}}, {"celsius": 80, "barrier_by_ωB97M-V_kJ_per_mol": 47.6, "log10_of_the_rate_per_second_with_1_mol_per_L_of_etchant_with_its_parts_together": {"ωB97M-V": 5.8, "PBE0-D3(BJ)": 6.2, "r²SCAN-D4": 6.4, "LC-ωPBE-D3(BJ)": 6.4, "ωB97M-V in C-PCM": 6.5}}], "another_path": {"mechanism": "binding first: the metal takes a new group, beside its waters or in place of one, and the bond breaks afterwards", "points": ["the reactants' complex", "saddle 1", "intermediate 1", {"point": "saddle 3", "what": "Between the two ends of its descents, H28 moves from O14 to O5 and H29 moves from O13 to O14.", "unstable_mode_per_cm": "1007i", "that_mode_mostly_changes": ["O14–H28", "O5–H28", "O13–H29", "O14–H29"], "free_energy_at_25_C_kJ_per_mol": {"ωB97M-V": -149.8, "PBE0-D3(BJ)": -131.7, "r²SCAN-D4": -148.8, "LC-ωPBE-D3(BJ)": -143.0, "ωB97M-V in C-PCM": -195.1}, "energy_without_thermal_terms_by_ωB97M-V_kJ_per_mol": -217.1, "centre": "Y6", "centre's_charge": 1.49, "centre's_neighbours": [{"atoms": "Y6–O5", "group": "OH(Si), which leaves", "length_ang": 2.369, "bond_order": 0.35, "charge": -0.92, "hydrogen_bonds_accepted": 0}, {"atoms": "Y6–O7", "group": "OH₂", "length_ang": 2.413, "bond_order": 0.31, "charge": -0.69, "hydrogen_bonds_accepted": 0, "angle_from_the_leaving_atom": 127}, {"atoms": "Y6–O8", "group": "OH₂", "length_ang": 2.43, "bond_order": 0.3, "charge": -0.72, "hydrogen_bonds_accepted": 0, "angle_from_the_leaving_atom": 86}, {"atoms": "Y6–O9", "group": "OH₂", "length_ang": 2.435, "bond_order": 0.29, "charge": -0.72, "hydrogen_bonds_accepted": 0, "angle_from_the_leaving_atom": 80}, {"atoms": "Y6–F10", "group": "F", "length_ang": 2.162, "bond_order": 0.5, "charge": -0.62, "hydrogen_bonds_accepted": 1, "angle_from_the_leaving_atom": 81}, {"atoms": "Y6–O11", "group": "OH₂", "length_ang": 2.399, "bond_order": 0.32, "charge": -0.69, "hydrogen_bonds_accepted": 0, "angle_from_the_leaving_atom": 157}, {"atoms": "Y6–O13", "group": "OH", "length_ang": 2.27, "bond_order": 0.47, "charge": -0.86, "hydrogen_bonds_accepted": 1, "angle_from_the_leaving_atom": 82}], "other_changing_bonds": [{"atoms": "O5–H28", "length_ang": 1.182, "bond_order": 0.43}, {"atoms": "O13–H29", "length_ang": 1.322, "bond_order": 0.33}, {"atoms": "O14–H28", "length_ang": 1.239, "bond_order": 0.39}, {"atoms": "O14–H29", "length_ang": 1.125, "bond_order": 0.51}]}, {"point": "intermediate 2", "what": "an intermediate with the bond whole, and a new group other than water on the metal", "molecules": "SiYH₁₅O₁₀F⁺ + H₂O", "free_energy_at_25_C_kJ_per_mol": {"ωB97M-V": -154.2, "PBE0-D3(BJ)": -121.4, "r²SCAN-D4": -139.3, "LC-ωPBE-D3(BJ)": -139.9, "ωB97M-V in C-PCM": -201.2}, "energy_without_thermal_terms_by_ωB97M-V_kJ_per_mol": -235.8, "centre": "Y6", "centre's_charge": 1.45, "centre's_neighbours": [{"atoms": "Y6–O5", "group": "OH(Si), which leaves", "length_ang": 2.469, "bond_order": 0.27, "charge": -0.84, "hydrogen_bonds_accepted": 0}, {"atoms": "Y6–O7", "group": "OH₂", "length_ang": 2.452, "bond_order": 0.28, "charge": -0.7, "hydrogen_bonds_accepted": 0, "angle_from_the_leaving_atom": 142}, {"atoms": "Y6–O8", "group": "OH₂", "length_ang": 2.431, "bond_order": 0.3, "charge": -0.69, "hydrogen_bonds_accepted": 0, "angle_from_the_leaving_atom": 139}, {"atoms": "Y6–O9", "group": "OH₂", "length_ang": 2.444, "bond_order": 0.3, "charge": -0.71, "hydrogen_bonds_accepted": 0, "angle_from_the_leaving_atom": 73}, {"atoms": "Y6–F10", "group": "F", "length_ang": 2.126, "bond_order": 0.57, "charge": -0.65, "hydrogen_bonds_accepted": 0, "angle_from_the_leaving_atom": 71}, {"atoms": "Y6–O11", "group": "OH₂", "length_ang": 2.451, "bond_order": 0.29, "charge": -0.69, "hydrogen_bonds_accepted": 0, "angle_from_the_leaving_atom": 128}, {"atoms": "Y6–O13", "group": "OH₂", "length_ang": 2.426, "bond_order": 0.29, "charge": -0.74, "hydrogen_bonds_accepted": 0, "angle_from_the_leaving_atom": 76}, {"atoms": "Y6–O14", "group": "OH₂", "length_ang": 2.375, "bond_order": 0.34, "charge": -0.71, "hydrogen_bonds_accepted": 0, "angle_from_the_leaving_atom": 74}]}, {"point": "saddle 4", "what": "Between the two ends of its descents, Y6–O5 breaks.", "unstable_mode_per_cm": "75i", "that_mode_mostly_changes": ["O5–Y6"], "free_energy_at_25_C_kJ_per_mol": {"ωB97M-V": -136.7, "PBE0-D3(BJ)": -116.5, "r²SCAN-D4": -125.4, "LC-ωPBE-D3(BJ)": -127.2, "ωB97M-V in C-PCM": -178.9}, "energy_without_thermal_terms_by_ωB97M-V_kJ_per_mol": -214.2, "centre": "Y6", "centre's_charge": 1.51, "centre's_neighbours": [{"atoms": "Y6–O5", "group": "OH(Si), which leaves", "length_ang": 3.06, "bond_order": 0.09, "charge": -0.89, "hydrogen_bonds_accepted": 1}, {"atoms": "Y6–O7", "group": "OH₂", "length_ang": 2.379, "bond_order": 0.34, "charge": -0.72, "hydrogen_bonds_accepted": 0, "angle_from_the_leaving_atom": 69}, {"atoms": "Y6–O8", "group": "OH₂", "length_ang": 2.431, "bond_order": 0.28, "charge": -0.71, "hydrogen_bonds_accepted": 0, "angle_from_the_leaving_atom": 58}, {"atoms": "Y6–O9", "group": "OH₂", "length_ang": 2.386, "bond_order": 0.33, "charge": -0.69, "hydrogen_bonds_accepted": 0, "angle_from_the_leaving_atom": 130}, {"atoms": "Y6–F10", "group": "F", "length_ang": 2.127, "bond_order": 0.57, "charge": -0.6, "hydrogen_bonds_accepted": 1, "angle_from_the_leaving_atom": 152}, {"atoms": "Y6–O11", "group": "OH₂", "length_ang": 2.388, "bond_order": 0.31, "charge": -0.72, "hydrogen_bonds_accepted": 0, "angle_from_the_leaving_atom": 75}, {"atoms": "Y6–O13", "group": "OH", "length_ang": 2.193, "bond_order": 0.59, "charge": -0.89, "hydrogen_bonds_accepted": 1, "angle_from_the_leaving_atom": 76}], "other_imaginary_modes_counted_as_real_per_cm": ["35i"]}, "the products' complex"], "barrier_at_25_C_kJ_per_mol": {"ωB97M-V": 47.9, "PBE0-D3(BJ)": 39.7, "r²SCAN-D4": 43.0, "LC-ωPBE-D3(BJ)": 42.5, "ωB97M-V in C-PCM": 50.9}}, "net_reaction": {"about": "That bond's reaction with the neutral reagent, between separate molecules in the continuum with no explicit water, each at 1 mol/L but for water, which is pure. Against eight measured equilibria, ωB97M-V's net reactions are 28 kJ/mol (109%) too favourable for the four in which HF replaces a borate's OH, and 6 (47%) off on average for the rest. Against the NBS tables (Wagman et al., J. Phys. Chem. Ref. Data 11, Suppl. 2, 1982), ωB97M-V in SMD hydrates a lone HF 14 kJ/mol (43%) too weakly, and a water 4 kJ/mol (16%) too strongly, which by itself makes the side with HF too high.", "smiles": "F + O[Si](O)(O)[O][Y]([OH])([OH])<-[OH2] >> O[Si](O)(O)O + [OH][Y]([OH])(<-[OH2])[F]", "free_energy_at_25_C_kJ_per_mol": {"ωB97M-V": -46.4, "PBE0-D3(BJ)": -44.0, "r²SCAN-D4": -46.4, "LC-ωPBE-D3(BJ)": -48.2, "CCSD(T)": -43.1, "ωB97M-V in C-PCM": -47.7}, "energy_without_thermal_terms_by_ωB97M-V_kJ_per_mol": -28.9}, "starts_in_the_search": 10432, "series": ["M(OH)₂(H₂O)–OSi(OH)₃, in which what changes is the element M", "Y(OH)₂(H₂O)–OSi(OH)₃ with each etchant"], "structures_ang": {"the separate cluster": ["O -0.874 2.195 -2.279", "Si -0.771 1.731 -0.690", "O -1.971 2.596 0.047", "O 0.621 2.290 -0.016", "O -0.886 0.142 -0.515", "Y 0.394 -1.366 0.345", "O 1.847 0.118 0.954", "O 1.223 -2.651 -1.124", "O -0.563 -2.593 2.127", "H -0.353 1.686 -2.916", "H -2.862 2.522 -0.324", "H 1.253 -2.605 -2.089", "H 2.797 0.045 0.791", "H 1.184 1.559 0.376", "H -0.768 -2.172 2.978", "H -0.272 -3.496 2.335"], "the reactants' complex": ["O -3.500 0.660 2.102", "Si -1.994 0.018 1.864", "O -2.081 -1.547 2.349", "O -1.008 0.910 2.871", "O -1.397 0.203 0.401", "Y 0.497 0.131 -0.696", "O 1.426 -1.201 1.081", "O 1.414 -0.291 -2.929", "O 0.932 1.725 1.127", "F -0.281 -3.077 1.309", "O -0.045 -2.187 -1.082", "O -1.290 0.156 -2.385", "O 0.582 2.366 -1.608", "O 2.922 0.501 -0.724", "H -4.253 0.164 1.749", "H -1.399 -2.171 1.963", "H -1.136 0.873 3.830", "H 0.828 -1.973 1.315", "H 2.341 -0.578 -2.953", "H 1.836 1.775 1.473", "H 0.351 1.530 1.899", "H 0.936 -0.906 -3.508", "H -0.244 -2.652 -0.216", "H 1.607 -0.726 1.906", "H -0.819 -2.312 -1.651", "H -2.107 0.427 -1.935", "H -1.219 0.722 -3.170", "H 3.240 1.300 -1.174", "H 0.034 2.594 -2.376", "H 3.377 0.488 0.133", "H 0.447 3.077 -0.962"], "saddle 1": ["O -1.791 -1.989 1.707", "Si -2.172 -0.429 1.360", "O -1.871 0.553 2.671", "O -3.817 -0.330 1.193", "O -1.330 0.127 0.131", "Y 0.557 -0.058 -0.918", "O -0.529 -1.787 -2.205", "O 1.641 -0.051 1.209", "O 2.565 0.803 -1.987", "F 0.052 -2.754 0.082", "O 0.625 2.285 -0.337", "O 0.379 2.029 2.374", "O -0.341 1.038 -2.869", "O 2.144 -1.885 -1.030", "H -1.059 -2.354 1.128", "H -2.323 0.374 3.508", "H -4.242 -0.984 0.619", "H -1.455 -1.616 -2.439", "H 0.636 2.593 3.118", "H 2.531 1.654 -2.453", "H 3.042 0.200 -2.578", "H 1.631 -0.874 1.722", "H 1.418 2.789 -0.574", "H -0.543 -2.436 -1.453", "H 0.521 2.388 0.641", "H -0.476 1.595 2.617", "H 1.289 0.659 1.803", "H 2.964 -1.770 -0.526", "H -0.408 2.005 -2.818", "H 1.571 -2.508 -0.509", "H -1.207 0.733 -3.184"], "intermediate 1": ["O 3.052 -0.722 0.255", "Si 1.959 -1.465 -0.771", "O 2.780 -1.931 -2.130", "O 1.498 -2.912 -0.150", "O 0.778 -0.432 -1.016", "Y -1.058 0.548 -0.406", "O 0.347 2.394 0.355", "O -0.463 0.009 1.877", "O -1.974 -0.142 -2.550", "F -2.235 -1.224 -0.018", "O -1.468 2.480 -1.803", "O -0.703 -2.728 1.452", "O -2.802 1.716 0.835", "O 2.047 1.090 1.990", "H 3.833 -1.230 0.521", "H 3.255 -1.240 -2.615", "H 0.716 -2.912 0.455", "H 1.075 2.080 0.948", "H 0.437 0.331 2.117", "H -1.528 0.127 -3.369", "H -2.109 -1.100 -2.626", "H -0.447 -0.964 2.001", "H -1.447 3.364 -1.402", "H 0.776 2.911 -0.344", "H -2.231 2.480 -2.402", "H -1.410 -2.332 0.878", "H -1.110 -3.459 1.939", "H 2.538 0.443 1.423", "H -3.279 1.244 1.536", "H 2.653 1.381 2.687", "H -3.480 2.196 0.334"], "saddle 2": ["O -1.108 2.328 1.204", "Si -2.163 1.504 0.212", "O -3.707 1.903 0.623", "O -2.002 2.035 -1.353", "O -1.737 -0.015 0.265", "Y 1.079 -0.845 -0.628", "O 1.144 0.817 1.090", "O -1.009 -1.680 -1.495", "O 2.985 0.539 -1.330", "F 1.922 -2.069 -2.105", "O 0.419 -2.488 0.971", "O 3.008 -1.522 0.706", "O 0.335 0.869 -2.129", "O -1.548 -1.462 2.416", "H -1.171 3.291 1.290", "H -3.980 1.794 1.546", "H -0.513 1.355 -1.980", "H 1.969 1.280 1.298", "H -1.204 -1.429 -2.411", "H 3.335 1.164 -0.675", "H 3.759 0.069 -1.679", "H -1.540 -1.051 -0.903", "H 0.149 -3.339 0.591", "H 0.411 1.472 1.203", "H -0.332 -2.205 1.573", "H 2.896 -2.374 1.157", "H 3.881 -1.553 0.284", "H -2.239 2.946 -1.585", "H -1.720 -0.860 1.624", "H -2.336 -2.019 2.499", "H 1.016 1.544 -2.279"], "the products' complex": ["O -1.963 1.659 1.291", "Si -2.857 0.807 0.163", "O -4.440 1.248 0.310", "O -2.433 1.346 -1.356", "O -2.493 -0.722 0.299", "Y 1.266 -0.644 -0.387", "O 0.767 1.323 1.013", "O -0.706 -1.663 -1.333", "O 2.990 1.048 -0.807", "F 2.306 -1.350 -2.089", "O -0.225 -1.330 1.439", "O 1.654 -3.026 0.051", "O 0.240 0.945 -1.915", "O 2.862 -0.870 1.427", "H -2.173 2.596 1.421", "H -4.886 1.072 1.152", "H -0.721 1.126 -1.768", "H 1.109 2.167 0.682", "H -0.871 -1.434 -2.259", "H 3.417 1.486 -0.053", "H 3.716 0.714 -1.359", "H -1.508 -1.330 -0.810", "H -1.166 -1.094 1.156", "H -0.199 1.472 1.157", "H -0.068 -0.863 2.273", "H 0.952 -3.445 0.575", "H 1.732 -3.561 -0.755", "H -2.721 2.229 -1.630", "H 2.750 -1.624 2.028", "H 2.996 -0.097 1.998", "H 0.672 1.813 -1.915"], "saddle 3": ["O -3.455 -0.328 1.865", "Si -1.839 -0.560 1.694", "O -1.494 -2.157 1.671", "O -1.169 0.202 2.996", "O -1.211 0.134 0.373", "Y 0.558 -0.463 -1.084", "O 0.366 -1.694 -3.151", "O 1.848 -0.910 0.926", "O 1.389 1.679 -0.278", "F -0.084 -2.444 -0.505", "O 2.773 -0.397 -2.004", "O 1.294 1.283 2.431", "O -0.469 1.041 -2.440", "O -2.098 1.972 -0.897", "H -4.055 -0.833 1.296", "H -0.948 -2.425 0.884", "H -1.438 -0.048 3.893", "H 0.608 -2.634 -3.140", "H 1.777 -0.205 1.615", "H 1.344 1.752 0.705", "H 0.894 2.435 -0.628", "H 1.625 -1.743 1.369", "H 3.506 -0.103 -1.438", "H 0.748 -1.332 -3.966", "H 3.104 -1.170 -2.488", "H 1.779 1.681 3.169", "H 0.416 1.003 2.781", "H -1.709 1.078 -0.133", "H -1.383 1.650 -1.705", "H -1.797 2.830 -0.561", "H -0.882 0.707 -3.249"], "intermediate 2": ["O 3.222 -1.355 -2.389", "Si 1.856 -1.482 -1.479", "O 2.263 -2.499 -0.230", "O 0.515 -1.820 -2.239", "O 1.598 -0.048 -0.645", "Y -0.190 0.637 0.915", "O -2.630 0.807 1.085", "O -0.722 0.436 3.278", "O 0.856 -1.357 1.867", "F 1.618 1.603 1.478", "O -0.840 2.905 1.576", "O -0.545 0.330 -3.386", "O -1.195 -1.158 -0.371", "O -0.636 1.757 -1.132", "H 3.144 -0.953 -3.267", "H 2.366 -3.446 -0.402", "H -0.624 -1.497 -1.135", "H -3.118 0.029 0.773", "H -1.197 1.187 3.669", "H 0.274 -1.966 2.348", "H 1.369 -1.913 1.236", "H 0.020 0.258 3.878", "H -0.093 3.523 1.543", "H -3.042 1.056 1.927", "H -1.560 3.340 1.092", "H -0.164 -0.527 -3.031", "H -1.423 0.102 -3.726", "H -0.642 1.242 -1.991", "H 2.353 0.412 -0.243", "H -1.410 2.339 -1.155", "H -1.422 -1.940 0.155"], "saddle 4": ["O -1.390 2.228 1.147", "Si -2.251 1.512 -0.070", "O -3.854 1.782 0.105", "O -1.873 2.017 -1.554", "O -1.796 -0.061 0.052", "Y 1.092 -0.582 -0.815", "O 1.023 0.830 1.098", "O -0.795 -1.754 -1.803", "O 2.014 -2.380 -2.084", "F 3.162 -0.093 -0.857", "O 0.668 -2.187 0.901", "O 3.487 1.955 0.826", "O 0.421 1.047 -2.122", "O -1.449 -1.335 2.399", "H -1.466 3.182 1.297", "H -4.258 1.677 0.980", "H -0.948 1.677 -1.862", "H 1.846 1.377 1.169", "H -0.943 -1.633 -2.754", "H 2.949 -2.631 -2.028", "H 1.521 -3.193 -2.278", "H -1.529 -1.286 -1.351", "H 0.532 -3.107 0.627", "H 0.258 1.434 1.225", "H -0.076 -1.970 1.515", "H 4.135 1.760 1.519", "H 3.566 1.214 0.178", "H -1.225 -0.784 3.167", "H -1.752 -0.499 0.940", "H -2.121 -1.961 2.713", "H 1.051 1.765 -2.279"]}, "run_times": ["search by a learned potential (OrbMol-v2) plus a model of solvation (31 atoms): 774 s on 32 vCPUs (AMD EPYC).", "convergence of saddles, with the descents to their ends, by B3LYP-D4 in C-PCM water, in PySCF, 7 runs (31 atoms): 631 to 1,594 s each on 16 vCPUs (AMD EPYC, Intel Xeon).", "relaxation of the lowest candidates by B3LYP-D4 in C-PCM water, in PySCF, 7 runs (31 atoms): 300 to 1,108 s each on 16 vCPUs (AMD EPYC, Intel Xeon).", "search by a learned potential (OrbMol-v2) plus a model of solvation, 5 runs (15 to 31 atoms): 155 to 1,146 s each on 16 vCPUs (AMD EPYC, Intel Xeon).", "vibrations by B3LYP-D4 in C-PCM water, in PySCF, 11 runs (31 atoms): 815 to 1,233 s each on 32 vCPUs (AMD EPYC).", "def2-TZVPD single points in PySCF, in four functionals in SMD water, and in ωB97M-V also in C-PCM and a vacuum, 14 runs (31 atoms): 853 to 1,244 s each on 8 vCPUs (AMD EPYC, Intel Xeon).", "relaxation of the lowest candidates by B3LYP-D4 in C-PCM water, in PySCF (16 atoms): 356 s on 8 vCPUs (AMD EPYC).", "vibrations by B3LYP-D4 in C-PCM water, in PySCF (16 atoms): 320 s on 16 vCPUs (AMD EPYC).", "relaxation of the lowest candidates by B3LYP-D4 in C-PCM water, in PySCF, 8 runs (2 to 15 atoms): 12 to 180 s each on 4 vCPUs (AMD EPYC, Intel Xeon).", "vibrations by B3LYP-D4 in C-PCM water, in PySCF, 4 runs (2 to 15 atoms): 7 to 311 s each on 4 vCPUs (AMD EPYC, Intel Xeon).", "search by a learned potential (OrbMol-v2) plus a model of solvation, 3 runs (2 to 9 atoms): 11 to 228 s each on 4 vCPUs (AMD EPYC).", "def2-TZVPD single points in PySCF, in four functionals in SMD water, and in ωB97M-V also in C-PCM and a vacuum, 5 runs (2 to 16 atoms): 11 to 508 s each on 4 vCPUs (AMD EPYC, Intel Xeon)."]}